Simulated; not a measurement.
{"formula": "YNiAl", "space_group": "Pnma", "property": "Bader charges", "method": {"name": "r²SCAN, with Bader's analysis of the density", "program": "our DFT code", "known_error": "In our tests on over 100 crystals, our DFT code's and VASP's mean charges of an element differed by 0.01 e in the median, and by about 0.3 e at most, in perchlorates, where our DFT code's match a calculation with all the electrons."}, "notes": ["A Bader charge is not an oxidation state: in a salt it's usually smaller, and in an alloy it also counts how the atoms share the space.", "Our own script averages the atoms' charges, and gives any maximum of the density on a bond between two like atoms of a non-metal or metalloid to those atoms.", "Electrons between the atoms, as in an electride, count as an atom's unless the density has a maximum there."], "structure": {"cell": {"a": 6.704, "b": 4.261, "c": 7.568}, "sites": [["Y", "4c", 0.036, 0.25, 0.1758], ["Ni", "4c", 0.2755, 0.25, 0.8769], ["Al", "4c", 0.1377, 0.25, 0.5602]], "relaxed_in": "r²SCAN", "starting_structure": "a calculated one from the Alexandria database"}, "values": {"mean_charges_e": {"Y": 1.54, "Ni": -2.2, "Al": 0.66}, "mean_basin_volumes_Å3": {"Y": 15.7, "Ni": 24.5, "Al": 13.8}}, "ground_state": {"method": "r²SCAN", "program": "our DFT code", "energy_above_hull_meV_per_atom": 0, "magnetic_order": "none"}, "run_times": {"this_property": ["Our DFT code, r²SCAN single point with Bader charges (12 atoms, 420 k-points): 13 s on 16 vCPUs (AMD EPYC)."]}}